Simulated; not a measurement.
{"material": "amorphous Si₆₂Al₃₁B₇ oxide", "family": "silicate glasses and oxynitrides", "design": {"base": "Si", "second": "B", "second_percent": 7, "third": "Al", "third_percent": 31, "fourth": null, "fourth_percent": 0, "nitrogen": 0}, "nominal_atomic_percent": {"Al": 11.03, "B": 2.49, "O": 64.41, "Si": 22.06}, "method": "One cell of this glass, which learned potentials quenched from the melt and DFT then relaxed. One cell's values scatter about the glass's. Springs kept the hot anions from pairing. So fast a quench leaves more disorder than a real glass has, and the composition may really crystallise or unmix. VASP then calculated the cells in r²SCAN+rVV10 at one k-point, without spin. A learned potential proposes how the ions follow a strain or a field, and directions in which it slides are pinned. That can leave one cell's modulus a fifth too high. The moduli are Voigt's averages, an upper bound. Neighbours are counted within 1.32 times the cation's usual distance to its three nearest anions, and their means are over the cations. The mean bond length averages each kind of bond's median. The formation energy is from the elements' crystals and molecules, with no correction. The electrons' responses are plain r²SCAN's. The spectrum is of independent electrons on a finer mesh, with the empty bands raised by HSE06's shift. Tauc's line is fitted where α is 30,000 to 200,000 per cm, and no gap is given where it ends well below the cells' lowest transitions. The index is at 633 nm, from ε∞ in a finite field, with that spectrum's dispersion.", "check_against_measurements": {"summary": "Against measurements on dense films and bulk glasses of oxides and oxynitrides, this method's mean error, and its root-mean-square error in a change, were: density 1% low and 5% (45 cases); Young's modulus 18% low and 21% (29 cases); index 1% high and 3% (34 cases); dielectric constant κ 3% low and 37% (76 cases); Tauc gap 13% low and 23% (31 cases, and 1 with no value). Over amorphous materials of all sorts, they were 1% high and 2% for 50 bond lengths, and 1% high and 13% for 53 coordination numbers. No formation energy or thermal conductivity was compared.", "properties": {"density": {"bar": "met", "least_change_taken_as_resolved": "12%"}, "Young's modulus": {"bar": "missed, with an error in a change of 21% (23% among films), against a bar of 11% and 64% for predicting no change", "least_change_taken_as_resolved": "26%"}, "refractive index": {"bar": "missed, with an error in a change of 4.1% among films, against a bar of 3.5% and 19% for predicting no change", "least_change_taken_as_resolved": "7%"}, "dielectric constant κ": {"bar": "missed, with an error in a change of 37% (45% among films), against a bar of 15% and 90% for predicting no change", "least_change_taken_as_resolved": "57%"}, "Tauc gap": {"bar": "missed, with an error in a change of 23%, against a bar of 9% and 39% for predicting no change", "least_change_taken_as_resolved": "26%"}, "mean bond length": {"bar": "missed, with an error in a change of 2.7% among films, against a bar of 2% and 22% for predicting no change", "least_change_taken_as_resolved": "4%"}, "mean coordination number": {"bar": "missed, with an error in a change of 13% (15% among films), against a bar of 10% and 69% for predicting no change", "least_change_taken_as_resolved": "17%"}}}, "atoms_in_the_cell": {"Al": 10, "B": 2, "O": 62, "Si": 22}, "density_g_per_cm3": 2.201, "youngs_modulus_gpa": 67.172, "mean_coordination": 3.971, "mean_bond_length_angstrom": 1.653, "formation_energy_ev_per_atom": -2.98, "static_dielectric_constant": 4.156, "refractive_index": 1.469, "tauc_gap_ev": 6.857, "bulk_modulus_gpa": 39.177, "shear_modulus_gpa": 27.66, "electronic_dielectric_constant": 2.133, "hse06_gap_between_levels_at_gamma_ev": 6.097, "failures": [], "structure_from_the_learned_potential": {"cubic_cell_side_angstrom": 11.272, "positions_angstrom": {"Al": [[2.019, 0.776, 9.581], [6.132, 11.002, 10.769], [7.822, 0.689, 9.024], [0.145, 0.53, 0.577], [4.712, 9.239, 0.951], [7.432, 4.56, 6.026], [7.475, 8.805, 10.277], [3.458, 1.102, 3.671], [0.424, 1.394, 3.687], [8.597, 4.034, 8.431]], "B": [[9.384, 7.298, 0.395], [3.881, 1.127, 6.284]], "O": [[5.733, 4.775, 5.94], [1.457, 8.009, 10.182], [0.174, 7.433, 3.744], [7.635, 4.317, 9.819], [10.327, 7.464, 1.382], [2.826, 7.472, 3.782], [1.484, 2.266, 7.011], [3.81, 6.611, 6.515], [0.598, 11.196, 6.37], [5.556, 11.158, 1.152], [1.291, 6.731, 5.958], [7.564, 4.571, 2.041], [10.076, 3.674, 11.213], [5.308, 3.478, 8.894], [1.662, 9.164, 5.242], [2.466, 4.46, 6.201], [2.133, 6.063, 8.428], [7.679, 2.441, 0.426], [1.585, 1.467, 11.155], [4.96, 8.163, 2.227], [3.208, 1.703, 2.107], [2.981, 6.046, 11.04], [7.619, 0.563, 2.69], [8.807, 2.092, 9.391], [5.987, 0.981, 9.484], [7.992, 3.12, 6.986], [6.234, 7.248, 6.714], [1.049, 2.836, 4.464], [0.642, 1.677, 1.979], [10.19, 0.561, 3.728], [8.399, 8.202, 0.294], [5.687, 4.279, 0.147], [5.252, 6.695, 4.281], [7.925, 5.524, 7.482], [5.842, 6.022, 9.136], [4.829, 1.515, 7.138], [7.628, 7.948, 8.812], [0.603, 10.184, 0.296], [2.437, 10.39, 9.649], [8.333, 4.688, 4.597], [3.415, 1.718, 9.292], [10.165, 1.793, 6.725], [10.187, 4.566, 8.762], [5.052, 0.458, 3.655], [3.047, 9.313, 0.666], [7.753, 10.614, 10.135], [5.861, 2.454, 2.122], [1.238, 6.014, 1.874], [9.836, 1.039, 0.272], [2.257, 3.827, 1.02], [9.197, 2.793, 2.951], [10.106, 5.273, 2.771], [0.629, 5.47, 10.467], [9.45, 6.235, 10.793], [1.872, 0.268, 4.083], [8.097, 1.544, 4.979], [3.834, 5.708, 2.204], [7.95, 0.457, 7.35], [0.425, 0.9, 8.85], [3.284, 11.167, 6.221], [3.425, 2.084, 5.273], [5.76, 9.259, 10.789]], "Si": [[5.238, 6.303, 5.839], [1.852, 10.691, 5.522], [6.931, 6.727, 8.085], [11.085, 6.527, 2.436], [2.395, 5.962, 6.847], [2.024, 3.027, 5.71], [8.787, 1.328, 3.531], [1.807, 6.448, 9.974], [10.38, 5.007, 10.291], [2.584, 5.408, 1.218], [6.036, 0.859, 2.439], [6.07, 4.573, 9.848], [9.144, 2.367, 10.993], [4.85, 1.958, 8.722], [8.8, 4.379, 3.109], [1.873, 9.456, 10.842], [6.697, 3.503, 1.18], [4.229, 7.033, 3.09], [2.017, 2.281, 1.238], [0.273, 1.217, 7.312], [8.567, 1.647, 6.494], [1.491, 7.665, 4.647]]}}, "structure_relaxed_by_dft": {"cubic_cell_side_angstrom": 11.278, "positions_angstrom": {"Al": [[2.012, 0.782, 9.579], [6.129, 11.008, 10.774], [7.818, 0.701, 9.032], [0.141, 0.527, 0.579], [4.72, 9.256, 0.97], [7.443, 4.56, 6.041], [7.479, 8.822, 10.283], [3.46, 1.114, 3.68], [0.421, 1.395, 3.684], [8.602, 4.016, 8.449]], "B": [[9.395, 7.305, 0.384], [3.887, 1.138, 6.288]], "O": [[5.739, 4.759, 5.968], [1.471, 8.012, 10.198], [0.183, 7.436, 3.737], [7.638, 4.326, 9.831], [10.339, 7.455, 1.375], [2.832, 7.451, 3.792], [1.485, 2.255, 7.003], [3.819, 6.604, 6.519], [0.605, 11.186, 6.386], [5.553, 11.166, 1.155], [1.298, 6.753, 5.97], [7.574, 4.582, 2.04], [10.08, 3.683, 11.226], [5.317, 3.481, 8.908], [1.679, 9.176, 5.217], [2.453, 4.468, 6.207], [2.14, 6.069, 8.436], [7.678, 2.449, 0.43], [1.587, 1.459, 11.159], [4.951, 8.164, 2.238], [3.203, 1.699, 2.112], [2.989, 6.04, 11.046], [7.62, 0.564, 2.686], [8.8, 2.113, 9.397], [5.986, 0.987, 9.495], [8.01, 3.123, 6.991], [6.245, 7.238, 6.709], [1.046, 2.838, 4.459], [0.638, 1.672, 1.975], [10.196, 0.56, 3.727], [8.412, 8.216, 0.285], [5.685, 4.286, 0.155], [5.257, 6.66, 4.282], [7.927, 5.518, 7.503], [5.842, 6.03, 9.144], [4.836, 1.524, 7.144], [7.622, 7.963, 8.816], [0.603, 10.189, 0.29], [2.43, 10.402, 9.646], [8.332, 4.684, 4.604], [3.405, 1.725, 9.285], [10.172, 1.781, 6.711], [10.194, 4.553, 8.768], [5.049, 0.461, 3.661], [3.059, 9.338, 0.661], [7.749, 10.627, 10.133], [5.865, 2.462, 2.133], [1.242, 6.006, 1.871], [9.842, 1.047, 0.269], [2.26, 3.822, 1.013], [9.2, 2.795, 2.949], [10.117, 5.271, 2.775], [0.632, 5.476, 10.468], [9.457, 6.241, 10.787], [1.87, 0.286, 4.09], [8.101, 1.553, 4.975], [3.838, 5.691, 2.213], [7.949, 0.465, 7.36], [0.416, 0.912, 8.858], [3.287, 11.185, 6.215], [3.427, 2.099, 5.276], [5.77, 9.263, 10.812]], "Si": [[5.244, 6.287, 5.845], [1.857, 10.699, 5.522], [6.935, 6.73, 8.091], [11.097, 6.524, 2.434], [2.397, 5.969, 6.853], [2.021, 3.034, 5.71], [8.792, 1.325, 3.527], [1.814, 6.451, 9.983], [10.389, 5.01, 10.294], [2.588, 5.401, 1.219], [6.035, 0.862, 2.446], [6.072, 4.581, 9.861], [9.147, 2.377, 11.006], [4.848, 1.964, 8.728], [8.807, 4.382, 3.114], [1.878, 9.467, 10.846], [6.698, 3.512, 1.189], [4.234, 7.019, 3.095], [2.016, 2.276, 1.234], [0.269, 1.21, 7.313], [8.57, 1.646, 6.492], [1.495, 7.671, 4.646]]}}, "run_times": ["melt and quench on the learned potential PET-MAD-S 1.6 (with VASP's single points, to correct its pressure), 6 runs (96 to 104 atoms): 4,529 to 4,949 s each on 4 vCPUs (AMD EPYC).", "r²SCAN+rVV10 relaxation in VASP, 6 runs (96 to 104 atoms): 192 to 490 s each on 16 vCPUs (AMD EPYC, Intel Xeon).", "r²SCAN response to a field in VASP, 4 runs (96 to 104 atoms): 673 to 1,254 s each on 16 vCPUs (AMD EPYC, Intel Xeon).", "r²SCAN response to a field in VASP (again, by damped steps, as the Born charges had missed their sum rule), 2 runs (101 to 104 atoms): 1,328 to 2,919 s each on 16 vCPUs (AMD EPYC).", "r²SCAN+rVV10 force constants in VASP, 4 runs (96 to 104 atoms): 456 to 947 s each on 16 vCPUs (AMD EPYC).", "r²SCAN+rVV10 elastic constants in VASP, 6 runs (96 to 104 atoms): 837 to 1,249 s each on 16 vCPUs (AMD EPYC).", "HSE06 levels in VASP, 4 runs (96 to 104 atoms): 122 to 158 s each on 16 vCPUs (AMD EPYC, Intel Xeon).", "r²SCAN optical spectrum in VASP, 4 runs (96 to 104 atoms): 316 to 712 s each on 16 vCPUs (AMD EPYC, Intel Xeon)."]}